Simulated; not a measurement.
{"formula": "Zr6AgZn5", "space_group": "Immm", "property": "plasma frequency and Fermi velocity", "method": {"name": "r²SCAN", "program": "The DFT code and BoltzTraP2 26.3.1", "known_error": "In our tests on 28 metals, its plasma frequencies missed the measured ones by 13% in the median and were mostly too high, most of all in the magnets Fe and FeSn, at 1.7 and 2.6 times the measured."}, "notes": ["BoltzTraP2 interpolated the bands from 408 irreducible k-points. The sums over the Fermi surface are at 300 K, without spin–orbit coupling. The plasma frequency is Drude's, unscreened. All electrons are taken to have one mean free path λ, which isn't calculated. Correlations that make electrons heavier are left out."], "structure": {"cell": {"a": 4.729, "b": 6.682, "c": 14.199}, "sites": [["Zr", "4g", 0, 0.2566, 0], ["Zr", "8l", 0, 0.247, 0.331], ["Ag", "2b", 0, 0.5, 0.5], ["Zn", "2c", 0.5, 0.5, 0], ["Zn", "4i", 0, 0, 0.1625], ["Zn", "4j", 0.5, 0, 0.3327]], "relaxed_in": "r²SCAN", "starting_structure": "a calculated one from the Alexandria database"}, "values": {"plasma_frequency_eV": 2.62, "rms_fermi_velocity_1e5_m_per_s": 2.95, "resistivity_times_mean_free_path_1e-16_ohm_m2": 22.3, "lowest_plasma_frequency_eV": 2.32, "highest_plasma_frequency_eV": 2.78, "resistivity_times_mean_free_path_along_best_axis_1e-16_ohm_m2": 19.9, "resistivity_times_mean_free_path_along_worst_axis_1e-16_ohm_m2": 27.5}, "ground_state": {"method": "r²SCAN", "program": "dft", "energy_above_hull_meV_per_atom": 40, "magnetic_order": "none"}, "notes_on_the_results": {"notes": ["The plasma frequency is 2.78 eV along b, 2.73 along a and 2.32 along c, with a root mean square of 2.62. On their own k-mesh, these sums have 0.57 states per eV and atom at the Fermi level.", "The resistivity times λ is 19.9 × 10⁻¹⁶ Ω m² along b, 20.8 along a and 27.5 along c, with a harmonic mean of 22.3."]}, "run_times": {"this_property": ["r²SCAN single point with band energies, 5 runs (12 atoms, 192 k-points): from 9 s (bands at 65 k-points) to 28 s (bands at 408 k-points) on 16 vCPUs (AMD EPYC), summing to 99 s.", "BoltzTraP2, band interpolation and Boltzmann transport, 3 runs (12 atoms): from 3 s (7 bands, 65 irreducible k-points) to 4 s (8 bands, 408 irreducible k-points) on 4 vCPUs (AMD EPYC), summing to 10 s.", "Together these used 27 vCPU-minutes."]}}